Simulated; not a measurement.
{"series": "H₂O splitting across Si–H in amorphous films", "what_changes": "the film", "about": "These values are gathered from the members' own records, and the series may have further members that aren't given here. A pair of members is compared in the methods that have both. The methods disagree on it if two put it in opposite orders, each by more than any stated margin, and it's otherwise too close to tell if one is within that margin. Signs are counted likewise. A percentage is null where the mean size is within the margin. Agreement between methods doesn't show that they're right.", "quantities": [{"quantity": "the lowest top over the free gas, in eV", "methods_and_checks": ["Plane-wave PAW DFT in VASP 6.6.1, at Γ, in periodic amorphous cells with no surface, which a learned potential quenched or annealed and DFT relaxed. The learned potential PET-MAD searched the bonds, and r²SCAN+rVV10 repeated a few. The other methods are single points at its structures. A molecule H–Y splits across a bond M–X, to give M–Y and X–H. It reacts, with no second one to help it, and energies have no zero-point term. A top is a path's highest saddle, and its barrier counts from the lowest minimum found before it, inside the film. A lowest value is among the few bonds that DFT repeated, and a typical one is a mean over about three near the potential's median. Energies over the free gas include the strain of making room in a cell of fixed volume, which a surface would spare, and which can outweigh the bonds' own energies in a dense film or for a large molecule. At a metal, Y usually ends among several cations, of which M is only one and needn't be the nearest, so a film's different bonds can give much the same products. In a silicate X may have no second Si, so that the reaction there cuts no bridge between two Si. These reactions missed our thin check against measurements: the lowest energies of reaction were about 1.1 eV (530%) too low, the measured ones lay between our lowest and typical ones, and one of three orders was wrong. In small molecules all four functionals put such tops about 0.2 eV (15%) under CCSD(T)'s, so their agreement doesn't bound the error. A typical value is also unsure by about 0.2 eV (11 to 27%), from the choice of bonds. In films with a metal, a harder search moved values by up to 0.4 eV (about half their size), and a large molecule's typical ones by far more."], "members": [{"member": "hydrogenated amorphous silicon carbide (SiC:H) with 42% H", "r²SCAN+rVV10": 1.15, "r²SCAN": 1.37, "rev-vdW-DF2": 1.19, "PBE0-D3(BJ)": 1.29}, {"member": "hydrogenated amorphous silicon carbonitride (SiCN:H) with 21% H", "r²SCAN+rVV10": 0.75, "r²SCAN": 0.98, "rev-vdW-DF2": 0.8, "PBE0-D3(BJ)": 0.87}, {"member": "hydrogenated amorphous silicon carbonitride (SiCN:H) with 39% H", "r²SCAN+rVV10": 1.09, "r²SCAN": 1.3, "rev-vdW-DF2": 1.08, "PBE0-D3(BJ)": 1.29}, {"member": "hydrogenated amorphous silicon nitride (SiN:H) with 20% H", "r²SCAN+rVV10": 0.61, "r²SCAN": 0.83, "rev-vdW-DF2": 0.7, "PBE0-D3(BJ)": 0.7}, {"member": "hydrogenated amorphous silicon, with 10% H", "r²SCAN+rVV10": 1.11, "r²SCAN": 1.33, "rev-vdW-DF2": 1.06, "PBE0-D3(BJ)": 1.25}, {"member": "silicon-rich hydrogenated amorphous silicon nitride (SiN:H) with 13% H", "r²SCAN+rVV10": 0.64, "r²SCAN": 0.87, "rev-vdW-DF2": 0.7, "PBE0-D3(BJ)": 0.73}], "agreement": {"margin": 0.1, "all methods": {"on_each_member's_sign": {"agree": 6, "disagree": 0}, "on_each_pair's_order": {"agree": 9, "disagree": 0, "too_close_to_tell": 6}}, "r²SCAN against r²SCAN+rVV10": {"on_each_member's_sign": {"agree": 6, "disagree": 0}, "on_each_pair's_order": {"agree": 11, "disagree": 0, "too_close_to_tell": 4}, "mean_difference": 0.222, "mean_absolute_difference_as_percent_of_the_mean_size": 24.9, "mean_absolute_difference_in_changes_between_members_as_percent_of_their_mean_size": 2.9}, "rev-vdW-DF2 against r²SCAN+rVV10": {"on_each_member's_sign": {"agree": 6, "disagree": 0}, "on_each_pair's_order": {"agree": 9, "disagree": 0, "too_close_to_tell": 6}, "mean_difference": 0.03, "mean_absolute_difference_as_percent_of_the_mean_size": 5.6, "mean_absolute_difference_in_changes_between_members_as_percent_of_their_mean_size": 20.7}, "PBE0-D3(BJ) against r²SCAN+rVV10": {"on_each_member's_sign": {"agree": 6, "disagree": 0}, "on_each_pair's_order": {"agree": 11, "disagree": 0, "too_close_to_tell": 4}, "mean_difference": 0.13, "mean_absolute_difference_as_percent_of_the_mean_size": 14.6, "mean_absolute_difference_in_changes_between_members_as_percent_of_their_mean_size": 16.2}}}, {"quantity": "the barrier at the bond with the lowest top, in eV"}, {"quantity": "the lowest energy of reaction, in eV", "methods_and_checks": ["Plane-wave PAW DFT in VASP 6.6.1, at Γ, in periodic amorphous cells with no surface, which a learned potential quenched or annealed and DFT relaxed. The learned potential PET-MAD searched the bonds, and r²SCAN+rVV10 repeated a few. The other methods are single points at its structures. A molecule H–Y splits across a bond M–X, to give M–Y and X–H. It reacts, with no second one to help it, and energies have no zero-point term. A top is a path's highest saddle, and its barrier counts from the lowest minimum found before it, inside the film. A lowest value is among the few bonds that DFT repeated, and a typical one is a mean over about three near the potential's median. Energies over the free gas include the strain of making room in a cell of fixed volume, which a surface would spare, and which can outweigh the bonds' own energies in a dense film or for a large molecule. At a metal, Y usually ends among several cations, of which M is only one and needn't be the nearest, so a film's different bonds can give much the same products. In a silicate X may have no second Si, so that the reaction there cuts no bridge between two Si. These reactions missed our thin check against measurements: the lowest energies of reaction were about 1.1 eV (530%) too low, the measured ones lay between our lowest and typical ones, and one of three orders was wrong. In small molecules all four functionals put such tops about 0.2 eV (15%) under CCSD(T)'s, so their agreement doesn't bound the error. A typical value is also unsure by about 0.2 eV (11 to 27%), from the choice of bonds. In films with a metal, a harder search moved values by up to 0.4 eV (about half their size), and a large molecule's typical ones by far more."], "members": [{"member": "hydrogenated amorphous silicon carbide (SiC:H) with 42% H", "r²SCAN+rVV10": -1.06, "r²SCAN": -0.97, "rev-vdW-DF2": -0.97, "PBE0-D3(BJ)": -0.9}, {"member": "hydrogenated amorphous silicon carbonitride (SiCN:H) with 21% H", "r²SCAN+rVV10": -1.37, "r²SCAN": -1.26, "rev-vdW-DF2": -1.28, "PBE0-D3(BJ)": -1.21}, {"member": "hydrogenated amorphous silicon carbonitride (SiCN:H) with 39% H", "r²SCAN+rVV10": -1.28, "r²SCAN": -1.19, "rev-vdW-DF2": -1.19, "PBE0-D3(BJ)": -1.13}, {"member": "hydrogenated amorphous silicon nitride (SiN:H) with 20% H", "r²SCAN+rVV10": -1.46, "r²SCAN": -1.35, "rev-vdW-DF2": -1.35, "PBE0-D3(BJ)": -1.31}, {"member": "hydrogenated amorphous silicon, with 10% H", "r²SCAN+rVV10": -0.78, "r²SCAN": -0.68, "rev-vdW-DF2": -0.74, "PBE0-D3(BJ)": -0.62}, {"member": "silicon-rich hydrogenated amorphous silicon nitride (SiN:H) with 13% H", "r²SCAN+rVV10": -1.37, "r²SCAN": -1.26, "rev-vdW-DF2": -1.27, "PBE0-D3(BJ)": -1.21}], "agreement": {"margin": 0.1, "all methods": {"on_each_member's_sign": {"agree": 6, "disagree": 0}, "on_each_pair's_order": {"agree": 10, "disagree": 0, "too_close_to_tell": 5}}, "r²SCAN against r²SCAN+rVV10": {"on_each_member's_sign": {"agree": 6, "disagree": 0}, "on_each_pair's_order": {"agree": 10, "disagree": 0, "too_close_to_tell": 5}, "mean_difference": 0.102, "mean_absolute_difference_as_percent_of_the_mean_size": 8.3, "mean_absolute_difference_in_changes_between_members_as_percent_of_their_mean_size": 3.8}, "rev-vdW-DF2 against r²SCAN+rVV10": {"on_each_member's_sign": {"agree": 6, "disagree": 0}, "on_each_pair's_order": {"agree": 10, "disagree": 0, "too_close_to_tell": 5}, "mean_difference": 0.0867, "mean_absolute_difference_as_percent_of_the_mean_size": 7.1, "mean_absolute_difference_in_changes_between_members_as_percent_of_their_mean_size": 8.6}, "PBE0-D3(BJ) against r²SCAN+rVV10": {"on_each_member's_sign": {"agree": 6, "disagree": 0}, "on_each_pair's_order": {"agree": 10, "disagree": 0, "too_close_to_tell": 5}, "mean_difference": 0.157, "mean_absolute_difference_as_percent_of_the_mean_size": 12.8, "mean_absolute_difference_in_changes_between_members_as_percent_of_their_mean_size": 1.8}}}, {"quantity": "a typical top over the free gas, in eV", "methods_and_checks": ["Plane-wave PAW DFT in VASP 6.6.1, at Γ, in periodic amorphous cells with no surface, which a learned potential quenched or annealed and DFT relaxed. The learned potential PET-MAD searched the bonds, and r²SCAN+rVV10 repeated a few. The other methods are single points at its structures. A molecule H–Y splits across a bond M–X, to give M–Y and X–H. It reacts, with no second one to help it, and energies have no zero-point term. A top is a path's highest saddle, and its barrier counts from the lowest minimum found before it, inside the film. A lowest value is among the few bonds that DFT repeated, and a typical one is a mean over about three near the potential's median. Energies over the free gas include the strain of making room in a cell of fixed volume, which a surface would spare, and which can outweigh the bonds' own energies in a dense film or for a large molecule. At a metal, Y usually ends among several cations, of which M is only one and needn't be the nearest, so a film's different bonds can give much the same products. In a silicate X may have no second Si, so that the reaction there cuts no bridge between two Si. These reactions missed our thin check against measurements: the lowest energies of reaction were about 1.1 eV (530%) too low, the measured ones lay between our lowest and typical ones, and one of three orders was wrong. In small molecules all four functionals put such tops about 0.2 eV (15%) under CCSD(T)'s, so their agreement doesn't bound the error. A typical value is also unsure by about 0.2 eV (11 to 27%), from the choice of bonds. In films with a metal, a harder search moved values by up to 0.4 eV (about half their size), and a large molecule's typical ones by far more."], "members": [{"member": "hydrogenated amorphous silicon carbide (SiC:H) with 42% H", "note": "It's over 3 bonds.", "r²SCAN+rVV10": 2.01, "r²SCAN": 2.24, "rev-vdW-DF2": 2.04, "PBE0-D3(BJ)": 2.09}, {"member": "hydrogenated amorphous silicon carbonitride (SiCN:H) with 21% H", "note": "It's over 3 bonds. The potential found a path of this reaction's own at only 19 of 30 random bonds.", "r²SCAN+rVV10": 1.4, "r²SCAN": 1.64, "rev-vdW-DF2": 1.46, "PBE0-D3(BJ)": 1.52}, {"member": "hydrogenated amorphous silicon carbonitride (SiCN:H) with 39% H", "note": "It's over 3 bonds.", "r²SCAN+rVV10": 1.44, "r²SCAN": 1.63, "rev-vdW-DF2": 1.46, "PBE0-D3(BJ)": 1.55}, {"member": "hydrogenated amorphous silicon nitride (SiN:H) with 20% H", "note": "It's over 3 bonds.", "r²SCAN+rVV10": 1.51, "r²SCAN": 1.74, "rev-vdW-DF2": 1.54, "PBE0-D3(BJ)": 1.58}, {"member": "hydrogenated amorphous silicon, with 10% H", "note": "It's over 3 bonds.", "r²SCAN+rVV10": 1.47, "r²SCAN": 1.67, "rev-vdW-DF2": 1.48, "PBE0-D3(BJ)": 1.54}, {"member": "silicon-rich hydrogenated amorphous silicon nitride (SiN:H) with 13% H", "note": "It's over 3 bonds.", "r²SCAN+rVV10": 1.36, "r²SCAN": 1.58, "rev-vdW-DF2": 1.4, "PBE0-D3(BJ)": 1.41}], "agreement": {"margin": 0.1, "all methods": {"on_each_member's_sign": {"agree": 6, "disagree": 0}, "on_each_pair's_order": {"agree": 6, "disagree": 0, "too_close_to_tell": 9}}, "r²SCAN against r²SCAN+rVV10": {"on_each_member's_sign": {"agree": 6, "disagree": 0}, "on_each_pair's_order": {"agree": 6, "disagree": 0, "too_close_to_tell": 9}, "mean_difference": 0.218, "mean_absolute_difference_as_percent_of_the_mean_size": 14.3, "mean_absolute_difference_in_changes_between_members_as_percent_of_their_mean_size": 9.7}, "rev-vdW-DF2 against r²SCAN+rVV10": {"on_each_member's_sign": {"agree": 6, "disagree": 0}, "on_each_pair's_order": {"agree": 6, "disagree": 0, "too_close_to_tell": 9}, "mean_difference": 0.0317, "mean_absolute_difference_as_percent_of_the_mean_size": 2.1, "mean_absolute_difference_in_changes_between_members_as_percent_of_their_mean_size": 8.6}, "PBE0-D3(BJ) against r²SCAN+rVV10": {"on_each_member's_sign": {"agree": 6, "disagree": 0}, "on_each_pair's_order": {"agree": 7, "disagree": 0, "too_close_to_tell": 8}, "mean_difference": 0.0833, "mean_absolute_difference_as_percent_of_the_mean_size": 5.4, "mean_absolute_difference_in_changes_between_members_as_percent_of_their_mean_size": 13.3}}}, {"quantity": "a typical barrier, in eV", "methods_and_checks": ["Plane-wave PAW DFT in VASP 6.6.1, at Γ, in periodic amorphous cells with no surface, which a learned potential quenched or annealed and DFT relaxed. The learned potential PET-MAD searched the bonds, and r²SCAN+rVV10 repeated a few. The other methods are single points at its structures. A molecule H–Y splits across a bond M–X, to give M–Y and X–H. It reacts, with no second one to help it, and energies have no zero-point term. A top is a path's highest saddle, and its barrier counts from the lowest minimum found before it, inside the film. A lowest value is among the few bonds that DFT repeated, and a typical one is a mean over about three near the potential's median. Energies over the free gas include the strain of making room in a cell of fixed volume, which a surface would spare, and which can outweigh the bonds' own energies in a dense film or for a large molecule. At a metal, Y usually ends among several cations, of which M is only one and needn't be the nearest, so a film's different bonds can give much the same products. In a silicate X may have no second Si, so that the reaction there cuts no bridge between two Si. These reactions missed our thin check against measurements: the lowest energies of reaction were about 1.1 eV (530%) too low, the measured ones lay between our lowest and typical ones, and one of three orders was wrong. In small molecules all four functionals put such tops about 0.2 eV (15%) under CCSD(T)'s, so their agreement doesn't bound the error. A typical value is also unsure by about 0.2 eV (11 to 27%), from the choice of bonds. In films with a metal, a harder search moved values by up to 0.4 eV (about half their size), and a large molecule's typical ones by far more."], "members": [{"member": "hydrogenated amorphous silicon carbide (SiC:H) with 42% H", "note": "It's over 3 bonds.", "r²SCAN+rVV10": 2.32, "r²SCAN": 2.33, "rev-vdW-DF2": 2.24, "PBE0-D3(BJ)": 2.34}, {"member": "hydrogenated amorphous silicon carbonitride (SiCN:H) with 21% H", "note": "It's over 3 bonds. The potential found a path of this reaction's own at only 19 of 30 random bonds.", "r²SCAN+rVV10": 1.83, "r²SCAN": 1.86, "rev-vdW-DF2": 1.77, "PBE0-D3(BJ)": 1.94}, {"member": "hydrogenated amorphous silicon carbonitride (SiCN:H) with 39% H", "note": "It's over 3 bonds.", "r²SCAN+rVV10": 1.94, "r²SCAN": 1.95, "rev-vdW-DF2": 1.88, "PBE0-D3(BJ)": 2.01}, {"member": "hydrogenated amorphous silicon nitride (SiN:H) with 20% H", "note": "It's over 3 bonds.", "r²SCAN+rVV10": 2.25, "r²SCAN": 2.26, "rev-vdW-DF2": 2.18, "PBE0-D3(BJ)": 2.28}, {"member": "hydrogenated amorphous silicon, with 10% H", "note": "It's over 3 bonds.", "r²SCAN+rVV10": 1.16, "r²SCAN": 1.17, "rev-vdW-DF2": 1.12, "PBE0-D3(BJ)": 1.25}, {"member": "silicon-rich hydrogenated amorphous silicon nitride (SiN:H) with 13% H", "note": "It's over 3 bonds.", "r²SCAN+rVV10": 1.87, "r²SCAN": 1.86, "rev-vdW-DF2": 1.83, "PBE0-D3(BJ)": 1.88}], "agreement": {"margin": 0.1, "all methods": {"on_each_member's_sign": {"agree": 6, "disagree": 0}, "on_each_pair's_order": {"agree": 11, "disagree": 0, "too_close_to_tell": 4}}, "r²SCAN against r²SCAN+rVV10": {"on_each_member's_sign": {"agree": 6, "disagree": 0}, "on_each_pair's_order": {"agree": 11, "disagree": 0, "too_close_to_tell": 4}, "mean_difference": 0.01, "mean_absolute_difference_as_percent_of_the_mean_size": 0.7, "mean_absolute_difference_in_changes_between_members_as_percent_of_their_mean_size": 2.8}, "rev-vdW-DF2 against r²SCAN+rVV10": {"on_each_member's_sign": {"agree": 6, "disagree": 0}, "on_each_pair's_order": {"agree": 12, "disagree": 0, "too_close_to_tell": 3}, "mean_difference": -0.0583, "mean_absolute_difference_as_percent_of_the_mean_size": 3.1, "mean_absolute_difference_in_changes_between_members_as_percent_of_their_mean_size": 4.1}, "PBE0-D3(BJ) against r²SCAN+rVV10": {"on_each_member's_sign": {"agree": 6, "disagree": 0}, "on_each_pair's_order": {"agree": 11, "disagree": 0, "too_close_to_tell": 4}, "mean_difference": 0.055, "mean_absolute_difference_as_percent_of_the_mean_size": 2.9, "mean_absolute_difference_in_changes_between_members_as_percent_of_their_mean_size": 10.5}}}, {"quantity": "a typical energy of reaction, in eV", "methods_and_checks": ["Plane-wave PAW DFT in VASP 6.6.1, at Γ, in periodic amorphous cells with no surface, which a learned potential quenched or annealed and DFT relaxed. The learned potential PET-MAD searched the bonds, and r²SCAN+rVV10 repeated a few. The other methods are single points at its structures. A molecule H–Y splits across a bond M–X, to give M–Y and X–H. It reacts, with no second one to help it, and energies have no zero-point term. A top is a path's highest saddle, and its barrier counts from the lowest minimum found before it, inside the film. A lowest value is among the few bonds that DFT repeated, and a typical one is a mean over about three near the potential's median. Energies over the free gas include the strain of making room in a cell of fixed volume, which a surface would spare, and which can outweigh the bonds' own energies in a dense film or for a large molecule. At a metal, Y usually ends among several cations, of which M is only one and needn't be the nearest, so a film's different bonds can give much the same products. In a silicate X may have no second Si, so that the reaction there cuts no bridge between two Si. These reactions missed our thin check against measurements: the lowest energies of reaction were about 1.1 eV (530%) too low, the measured ones lay between our lowest and typical ones, and one of three orders was wrong. In small molecules all four functionals put such tops about 0.2 eV (15%) under CCSD(T)'s, so their agreement doesn't bound the error. A typical value is also unsure by about 0.2 eV (11 to 27%), from the choice of bonds. In films with a metal, a harder search moved values by up to 0.4 eV (about half their size), and a large molecule's typical ones by far more."], "members": [{"member": "hydrogenated amorphous silicon carbide (SiC:H) with 42% H", "note": "It's over 3 bonds.", "r²SCAN+rVV10": -0.78, "r²SCAN": -0.67, "rev-vdW-DF2": -0.68, "PBE0-D3(BJ)": -0.61}, {"member": "hydrogenated amorphous silicon carbonitride (SiCN:H) with 21% H", "note": "It's over 3 bonds. The potential found a path of this reaction's own at only 19 of 30 random bonds.", "r²SCAN+rVV10": -0.89, "r²SCAN": -0.77, "rev-vdW-DF2": -0.78, "PBE0-D3(BJ)": -0.74}, {"member": "hydrogenated amorphous silicon carbonitride (SiCN:H) with 39% H", "note": "It's over 3 bonds.", "r²SCAN+rVV10": -1.06, "r²SCAN": -0.96, "rev-vdW-DF2": -0.95, "PBE0-D3(BJ)": -0.89}, {"member": "hydrogenated amorphous silicon nitride (SiN:H) with 20% H", "note": "It's over 3 bonds.", "r²SCAN+rVV10": -1.13, "r²SCAN": -1.02, "rev-vdW-DF2": -1.01, "PBE0-D3(BJ)": -0.96}, {"member": "hydrogenated amorphous silicon, with 10% H", "note": "It's over 3 bonds.", "r²SCAN+rVV10": -0.6, "r²SCAN": -0.5, "rev-vdW-DF2": -0.54, "PBE0-D3(BJ)": -0.44}, {"member": "silicon-rich hydrogenated amorphous silicon nitride (SiN:H) with 13% H", "note": "It's over 3 bonds.", "r²SCAN+rVV10": -1.09, "r²SCAN": -0.98, "rev-vdW-DF2": -0.97, "PBE0-D3(BJ)": -0.96}], "agreement": {"margin": 0.1, "all methods": {"on_each_member's_sign": {"agree": 6, "disagree": 0}, "on_each_pair's_order": {"agree": 11, "disagree": 0, "too_close_to_tell": 4}}, "r²SCAN against r²SCAN+rVV10": {"on_each_member's_sign": {"agree": 6, "disagree": 0}, "on_each_pair's_order": {"agree": 11, "disagree": 0, "too_close_to_tell": 4}, "mean_difference": 0.108, "mean_absolute_difference_as_percent_of_the_mean_size": 11.7, "mean_absolute_difference_in_changes_between_members_as_percent_of_their_mean_size": 3.5}, "rev-vdW-DF2 against r²SCAN+rVV10": {"on_each_member's_sign": {"agree": 6, "disagree": 0}, "on_each_pair's_order": {"agree": 11, "disagree": 0, "too_close_to_tell": 4}, "mean_difference": 0.103, "mean_absolute_difference_as_percent_of_the_mean_size": 11.2, "mean_absolute_difference_in_changes_between_members_as_percent_of_their_mean_size": 9.6}, "PBE0-D3(BJ) against r²SCAN+rVV10": {"on_each_member's_sign": {"agree": 6, "disagree": 0}, "on_each_pair's_order": {"agree": 12, "disagree": 0, "too_close_to_tell": 3}, "mean_difference": 0.158, "mean_absolute_difference_as_percent_of_the_mean_size": 17.1, "mean_absolute_difference_in_changes_between_members_as_percent_of_their_mean_size": 7.2}}}]}